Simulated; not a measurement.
{"formula": "Sn3(PO4)F3", "space_group": "R3", "property": "elastic stiffness", "method": {"name": "r²SCAN, from the stresses under strains of about 1% with the atoms relaxed, at 0 K", "program": "dft", "known_error": "In our tests of r²SCAN on semiconductors and insulators without moments, the bulk modulus was typically 6% from the measured one (167 crystals), and the shear modulus 4%, mostly too high (57)."}, "notes": ["The constants are the independent ones, in Voigt's notation, with x along a and y in the plane of a and b.", "The first three moduli are a polycrystal's, as Hill's means of Reuss's and Voigt's bounds, and they give the sound speeds and the Debye temperature. The hydrostatic bulk modulus is a single crystal's, in the limit of zero pressure. The minimum conductivity is Cahill's estimate of what vibrations alone would carry in the same solid fully disordered, at high temperature, and isn't the crystal's.", "An elastically stable crystal can still have unstable vibrations.", "The values leave out spin–orbit coupling.", "The remaining notes are on the crystal's structure and ground state.", "The gap in r²SCAN is typically 20 to 30% too narrow, by our tests."], "structure": {"cell": {"a": 11.956, "c": 4.64}, "sites": [["Sn", "9b", 0.0962, 0.5487, 0], ["P", "3a", 0, 0, 0.8362], ["O", "3a", 0, 0, 0.5008], ["O", "9b", 0.0554, 0.1405, 0.9357], ["F", "9b", 0.1316, 0.3967, 0.0546]], "relaxed_in": "r²SCAN", "starting_structure": "a calculated one from the Open Quantum Materials Database"}, "values": {"bulk_modulus_GPa": 18.0, "shear_modulus_GPa": 14.3, "young_modulus_GPa": 33.9, "poisson_ratio": 0.19, "elastically_stable": true, "elastic_constants_GPa": {"C11": 32.3, "C12": 6.4, "C13": 7.3, "C33": 62.1, "C44": 15.1, "C14": 5.0, "C15": 2.2}, "density_g_per_cm3": 4.41, "hydrostatic_bulk_modulus_GPa": 17.2, "bulk_modulus_bounds_GPa": [17.2, 18.7], "shear_modulus_bounds_GPa": [12.9, 15.7], "universal_anisotropy_index": 1.2, "bulk_over_shear_modulus": 1.26, "young_moduli_along_x_y_z_GPa": [27.5, 27.5, 59.3], "linear_compressibilities_along_x_y_z_per_TPa": [23.9, 23.9, 10.5], "longitudinal_sound_speed_km_per_s": 2.9, "transverse_sound_speed_km_per_s": 1.8, "mean_sound_speed_km_per_s": 1.99, "debye_temperature_K": 228, "minimum_lattice_thermal_conductivity_W_per_m_K": 0.54}, "ground_state": {"method": "r²SCAN", "program": "dft", "energy_above_hull_meV_per_atom": 0, "magnetic_order": "none"}, "notes_on_the_results": {"notes": ["The remaining notes are on the crystal's structure and ground state.", "The crystal's relaxation began in space group P1 with 11 atoms in the primitive cell, and ended within 0.03 Å of the higher symmetry of space group R3."]}, "run_times": {"this_property": ["r²SCAN relaxation in a fixed cell for the elastic constants, 13 runs (11 atoms, 96 k-points): from 7 s (1 step) to 33 s (6 steps) on 16 vCPUs, summing to 3.1 min."]}}